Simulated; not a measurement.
{"material": "A free film of monoclinic (P2₁/c) Hf0.5Zr0.5O2 with (110) faces, 8 layers of cations thick, at its crystal's own lattice, with 1 × (H2O taken up) on each face of the cell", "series": ["A free film of monoclinic (P2₁/c) Hf0.5Zr0.5O2 with (110) faces, 8 layers of cations thick, at its crystal's own lattice, with both faces ended alike. What changes is the ending.", "A free film of a compound in the phase monoclinic (P2₁/c) with (110) faces, 8 layers of cations thick, at its crystal's own lattice, with 1 × (H2O taken up) on each face of the cell. What changes is the compound.", "A free film of Hf0.5Zr0.5O2 with faces that come from the fluorite cube's {110}, 8 layers of cations thick, at its crystal's own lattice, with 1 × (H2O taken up) on each face of the cell. What changes is the phase and its face.", "A free film of monoclinic (P2₁/c) Hf0.5Zr0.5O2 with (110) faces, 8 layers of cations thick, at its crystal's own lattice, with n × (H2O taken up) on each face of the cell. What changes is the number n."], "method": "Plane-wave PAW DFT in VASP 6.6.1, with static nuclei and a 600 eV cutoff, on a neutral periodic film of Zr8Hf8O34H4 with 14 Å of vacuum and a dipole correction. It was cut from the crystal's r²SCAN+rVV10 structure (indexed on a cell of 5.109, 5.208 and 5.269 Å at 90.0°, 99.2° and 90.0°), with a face of 5.269 × 7.295 Å at 96.4°. Hf and Zr fill alternate planes, which cross the film. Energies are on a 2×1 k-mesh that is shifted off Γ. Levels are on a 2×2 one with Γ, which can miss a band's edge, and so are HSE06's energies, as differences from r²SCAN+rVV10's. One-shot HSE06 is HSE06's energy and levels on r²SCAN+rVV10's orbitals, without self-consistency. There is no vibrational energy, substrate or electrode. The learned potential PET-MAD, with an electrostatic term of ours, relaxed 906 arrangements of a face on 1 cut of the crystal, with the inside held, and then 44 whole films. With its steps, r²SCAN+rVV10 relaxed 3 structures, and this is the lowest that keeps the phase. The others ended +0.16 and +0.17 eV from it. No larger cell was searched, and no other phase unless the film fell into it. Every atom was free, with no symmetry. The other functionals' values are single points on that structure and on its crystal's. By our own marks, a film keeps its phase if at most a twentieth of its middle layers' bonds break, as few are new, and as vectors they lie within 0.42 Å of the crystal's on average. A bond that moves by over 1.2 Å counts as broken.", "known_errors": ["r²SCAN+rVV10's adsorption energies of water, with no vibrations, against 10 heats measured on oxides' powders: 39% off on average (our mark is 25%), and 10 are too large in size; the changes between them are 59% off (mark 50%), and 26 of 33 go the right way. This missed our marks.", "r²SCAN+rVV10's adsorption energies of water and ammonia, with no vibrations, against 6 from thermal desorption off single faces of TiO2 and MgO: 24% off on average (our mark is 25%), and 5 are too large in size; the changes between them are 40% off (mark 50%), and 6 of 6 go the right way. This met our marks.", "r²SCAN+rVV10's surface energies with water, against 7 measured on powders: 62% off on average (our mark is 25%), and 0 are too large in size; the changes between them are 92% off (mark 50%), and 13 of 17 go the right way. This missed our marks.", "The crystals' ionisation energies in HSE06, one-shot or self-consistent, against 9 from photoemission on oxides and GaN: 7% off on average (our mark is 10%), and 3 are too large in size; the changes between them are 71% off (mark 50%), and 24 of 27 go the right way. This missed our marks.", "A search with twice the effort, from another seed, found a lower form, by over 0.02 J/m², in 3 of 34 films with an ending or moved ions that keep their phase. The largest gain was 0.09 J/m², or 8% of their mean surface energy.", "The records give the forms so found, but a film with no such start may have missed as much.", "With hydrogen on the faces, the levels depend on which of several nearly tied arrangements is lowest. In 33 of our first 94 watered films with several forms, those within 0.1 eV of each other differed by over 0.5 eV in the vacuum's step, and by up to 1.9 eV, or 30% of an ionisation energy.", "In PBEsol, Quantum ESPRESSO's energies for each area differ from VASP's by 1.1% on average, in 82 of our bare films.", "On average over the 306 of our bare Hf0.5Zr0.5O2 films that had both, one-shot HSE06 differs from self-consistent HSE06 by 0.2% in the energy for each area, +0.05 eV (+0.6%) in the ionisation energy and +0.13 eV (+2.4%) in the gap."], "thickness_at_the_crystal's_density_nm": 1.45, "r²SCAN+rVV10_phase": "Of the 78 bonds that its middle has as cut, it has broken 0, and it has made 0 new. As vectors they lie 0.07 Å from the crystal's. The coordination there is 6.7. So it keeps its phase.", "energies": {"about": "The film's energy over that of its crystal and the gases, for the area of its two faces, so it's their mean. The cell takes up 2 H2O, as free molecules at 0 K.", "surface_energy_J_per_m2": {"r²SCAN+rVV10": 0.954, "r²SCAN": 0.782, "PBEsol": 0.689, "LDA": 0.724, "one-shot HSE06": 0.71, "spread_as_percent_of_the_main_value": 28}, "the_compound's_usual_phase": "monoclinic (P2₁/c)", "the_film's_energy_over_that_phase's_crystal_and_the_gases_meV_per_cation": {"r²SCAN+rVV10": 284.7, "r²SCAN": 233.3, "PBEsol": 205.5, "LDA": 216.0, "one-shot HSE06": 211.6}, "its_own_crystal's_part_of_that_meV_per_cation": {"r²SCAN+rVV10": 0.4, "r²SCAN": 0.3, "PBEsol": 0.1, "LDA": 0.3, "one-shot HSE06": 0.1}, "coverage": "2.62 × (H2O taken up) per nm²", "energy_of_the_change_from_the_bare_film_eV": {"for": "each (H2O taken up)", "r²SCAN+rVV10": -2.027, "r²SCAN": -1.893, "PBEsol": -1.815, "LDA": -2.182, "one-shot HSE06": -1.749, "methods_agree_on_the_sign": "yes"}}, "r²SCAN+rVV10_stress": {"about": "The film's stress beyond its crystal's, as the mean of its two faces. It's positive where a face would shrink, and x is along the cell's first axis.", "surface_stress_N_per_m": {"xx": -1.98, "yy": 0.4, "xy": -0.22}}, "levels_eV": {"the_top's_vacuum_over_the_bottom's": {"r²SCAN+rVV10": -0.09, "r²SCAN": -0.09, "PBEsol": -0.09, "LDA": -0.08}, "about_the_edges": "Against the vacuum beside each face. The film's own edges are its last filled and first empty levels, wherever in the film they lie. The crystal's edges are those of the bulk, placed by the mean potential at the middle layers' cations, so they leave out surface states and confinement.", "the_film's_own_edges": {"r²SCAN+rVV10": {"top": {"ionisation_energy": 6.71, "electron_affinity": 2.41}, "bottom": {"ionisation_energy": 6.8, "electron_affinity": 2.51}, "gap": 4.3}, "one-shot HSE06": {"top": {"ionisation_energy": 7.49, "electron_affinity": 1.96}, "bottom": {"ionisation_energy": 7.58, "electron_affinity": 2.05}, "gap": 5.53}}, "the_crystal's_edges": {"r²SCAN+rVV10": {"top": {"ionisation_energy": 6.85, "electron_affinity": 2.52}, "bottom": {"ionisation_energy": 6.94, "electron_affinity": 2.62}, "gap": 4.32}, "one-shot HSE06": {"top": {"ionisation_energy": 7.58, "electron_affinity": 2.07}, "bottom": {"ionisation_energy": 7.67, "electron_affinity": 2.17}, "gap": 5.5}}, "change_in_the_crystal's_ionisation_energy_from_the_bare_film_as_the_faces'_mean": {"r²SCAN+rVV10": 0.76, "one-shot HSE06": 0.76, "methods_agree_on_the_sign": "yes"}}, "r²SCAN+rVV10_structure": {"about": "Coordinations are Hoppe's effective ones, with their weighted bond lengths. An anion's charge is Bader's, with its hydrogens'. A face's anions are those down to 1.2 Å under its outer layer of cations.", "space_group_within_0.05_A": "P1", "its_cut_leaves_two_like_faces": true, "the_crystal": {"coordination": 6.7, "bond_A": 2.134, "bader_charge_e": 2.66, "anions": ["4 O on 3 cations at 2.09 Å, -1.31 e", "4 O on 4 cations at 2.20 Å, -1.36 e"]}, "layers_of_cations_from_the_top": {"coordination": [5.9, 6.7, 6.7, 6.7, 6.7, 6.7, 6.7, 5.9], "bond_A": [2.09, 2.135, 2.128, 2.132, 2.132, 2.128, 2.134, 2.09], "bader_charge_e": [2.62, 2.66, 2.66, 2.66, 2.66, 2.66, 2.66, 2.62]}, "spacings_between_them_A": [1.347, 2.209, 1.463, 2.154, 1.462, 2.212, 1.341], "their_changes_from_the_crystal's_percent": [-10.9, 4.7, -3.3, 2.1, -3.3, 4.8, -11.3], "each_face's_anions_and_any_foreign_ones_inside": {"top": ["4 O on 3 cations at 2.10 Å, -1.30 e", "1 OH on 1 cation at 2.04 Å, -0.68 e", "1 OH on 2 cations at 2.14 Å, -0.69 e"], "bottom": ["4 O on 3 cations at 2.10 Å, -1.30 e", "1 OH on 1 cation at 2.06 Å, -0.68 e", "1 OH on 2 cations at 2.12 Å, -0.67 e"]}, "cell_A": [[5.269, 0.0, 0.0], [-0.817, 7.249, 0.0], [0.0, 0.0, 30.5]], "fractional_positions": {"H": "0.3885 0.2938 0.7707; 0.4521 0.0332 0.7302; 0.5752 0.7743 0.2696; 0.6252 0.5124 0.2293", "O": "0.2785 0.2003 0.7556; 0.4911 0.9297 0.7113; 0.8907 0.5304 0.7109; 0.3706 0.5310 0.7108; 0.0152 0.0039 0.6941; 0.7396 0.2475 0.6681; 0.2625 0.3230 0.6464; 0.8914 0.7297 0.6414; 0.3948 0.7407 0.6403; 0.4682 0.0370 0.5953; 0.9675 0.0464 0.5944; 0.6119 0.4382 0.5914; 0.1276 0.5292 0.5703; 0.8249 0.7669 0.5476; 0.3382 0.8548 0.5274; 0.9784 0.2445 0.5238; 0.4798 0.2524 0.5216; 0.5493 0.5521 0.4770; 0.0504 0.5611 0.4746; 0.6957 0.9515 0.4725; 0.2095 0.0431 0.4515; 0.9076 0.2813 0.4285; 0.4228 0.3682 0.4082; 0.0614 0.7594 0.4040; 0.5605 0.7675 0.4035; 0.6331 0.0635 0.3587; 0.1373 0.0752 0.3575; 0.7716 0.4852 0.3528; 0.2921 0.5624 0.3308; 0.0203 0.8077 0.3039; 0.5418 0.8775 0.2891; 0.6584 0.2733 0.2882; 0.1361 0.2743 0.2879; 0.7370 0.6076 0.2436", "Hf": "0.0882 0.2979 0.7040; 0.6122 0.4991 0.6593; 0.1621 0.8043 0.5856; 0.6974 0.0182 0.5378; 0.2466 0.3184 0.4670; 0.7757 0.5318 0.4188; 0.3282 0.8309 0.3481; 0.8718 0.0575 0.3052", "Zr": "0.1568 0.7487 0.6947; 0.7000 0.9774 0.6511; 0.2522 0.2762 0.5800; 0.7822 0.4902 0.5319; 0.3305 0.7896 0.4614; 0.8661 0.0041 0.4137; 0.4165 0.3092 0.3394; 0.9409 0.5105 0.2943"}}, "run_times": ["a crystal's r²SCAN+rVV10 relaxation in VASP, with steps from PET-MAD, 2 runs (12 atoms): 255 to 263 s each on 16 vCPUs (AMD EPYC).", "a search of the faces with the learned potential PET-MAD, 5 runs (48 to 54 atoms): 259 to 698 s each on 16 vCPUs (AMD EPYC, Intel Xeon).", "a film's r²SCAN+rVV10 relaxation in VASP, with steps from PET-MAD, 4 runs (48 to 54 atoms): 281 to 1,075 s each on 16 vCPUs (AMD EPYC, Intel Xeon).", "relaxations with the learned potential PET-MAD, 2 runs (48 to 54 atoms): 29 to 34 s each on 8 vCPUs (AMD EPYC, Intel Xeon).", "a film's single points in VASP, in r²SCAN+rVV10, r²SCAN, PBEsol and the LDA, with Bader's charges by critic2, 2 runs (48 to 54 atoms): 584 to 765 s each on 16 vCPUs (AMD EPYC, Intel Xeon).", "a film's one-shot HSE06 single point in VASP, after one in r²SCAN+rVV10, 2 runs (48 to 54 atoms): 810 to 925 s each on 16 vCPUs (AMD EPYC).", "a crystal's single points in VASP, in r²SCAN+rVV10, r²SCAN, PBEsol and the LDA, with Bader's charges by critic2 (12 atoms): 167 s on 8 vCPUs (AMD EPYC).", "a crystal's one-shot HSE06 single point in VASP, after one in r²SCAN+rVV10, 3 runs (12 atoms): 180 to 282 s each on 8 vCPUs (AMD EPYC).", "a crystal's single points in VASP, in r²SCAN+rVV10, r²SCAN, PBEsol and the LDA, with Bader's charges by critic2, 2 runs (12 atoms): 261 to 322 s each on 16 vCPUs (AMD EPYC).", "a film's HSE06 single point in VASP, after one in r²SCAN+rVV10 (48 atoms): 5,384 s on 32 vCPUs (AMD EPYC).", "a crystal's HSE06 single point in VASP, after one in r²SCAN+rVV10 (12 atoms): 856 s on 32 vCPUs (AMD EPYC).", "a molecule's r²SCAN+rVV10 relaxation in VASP, and its single points in the other functionals (3 atoms): 457 s on 16 vCPUs (AMD EPYC)."]}